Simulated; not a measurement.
{"formula": "Ba2Pt7O18", "space_group": "P-1", "property": "band gap and magnetic moments under pressure", "method": {"name": "r²SCAN, from cells of slightly less and more volume with the shape and atoms relaxed, at 0 K", "program": "dft", "known_error": "In our tests of r²SCAN on nine mostly stiff crystals without moments, the gap's dE/d ln V was on average 1.0 eV from the measured one and its dE/dP 7 meV per GPa, though a soft crystal's error per GPa can be many times that, and those tests say nothing of a magnet's slopes."}, "notes": ["The remaining notes are on the crystal's structure and ground state.", "Where the moments lie on non-metals, the gap in r²SCAN can be far narrower than a hybrid functional's.", "r²SCAN can choose the wrong magnetic order, or give one to a crystal that really has none."], "caution": "Some of these results are doubtful; see the notes after them.", "values": {"gap_slope_with_pressure_meV_per_GPa": -1.5, "gap_slope_with_log_volume_eV": 0.2, "least_direct_gap_slope_with_log_volume_eV": 0.14, "log_moment_slope_with_log_volume": 0.55, "hydrostatic_bulk_modulus_GPa": 138}, "structure": {"cell": {"a": 6.786, "b": 7.109, "c": 7.531, "alpha": 92.39, "beta": 95.78, "gamma": 114.37}, "sites": [["Ba", "2i", 0.3174, 0.689, 0.121], ["Pt", "1a", 0, 0, 0], ["Pt", "2i", 0.174, 0.3796, 0.6958], ["Pt", "2i", 0.1873, 0.8724, 0.6798], ["Pt", "2i", 0.4019, 0.2861, 0.3867], ["O", "2i", 0.0821, 0.2808, 0.9282], ["O", "2i", 0.085, 0.5983, 0.7737], ["O", "2i", 0.0973, 0.1098, 0.2619], ["O", "2i", 0.1173, 0.7791, 0.4266], ["O", "2i", 0.2726, 0.9969, 0.9317], ["O", "2i", 0.2948, 0.1739, 0.6198], ["O", "2i", 0.3092, 0.511, 0.4763], ["O", "2i", 0.4725, 0.5606, 0.8164], ["O", "2i", 0.4946, 0.9238, 0.6729]], "relaxed_in": "r²SCAN", "starting_structure": "a guess, made by putting other elements into another crystal's structure, and relaxing or resizing it with learned potentials"}, "ground_state": {"method": "r²SCAN", "program": "dft", "energy_above_hull_meV_per_atom": 0, "band_gap_eV": 0.05, "band_gap_with_spin_orbit_eV": 0.0, "magnetic_order": "ferrimagnetic", "kind_of_order_is_decided_in_this_method": false}, "notes_on_the_results": {"notes": ["With 1% less and more volume (steps of 0.01 in ln V), and the shape and atoms relaxed, in the same magnetic order, the pressure changes by +1.42 and −1.35 GPa, which is a bulk modulus of 138 GPa. Each 1% of volume changes a by 0.34%, b by 0.25% and c by 0.40%, and the angles too.", "The r²SCAN gap changes by −2 meV when squeezed and by +2 meV when stretched, so dE/d ln V is 0.20 eV and dE/dP is −1.5 meV per GPa.", "The least direct gap changes by −2 meV when squeezed and by +1 meV when stretched, so its dE/d ln V is 0.14 eV and its dE/dP is −1.0 meV per GPa.", "The integral of the spin density's size, which is 0.13 μB per atom, changes by −0.55% when squeezed and by +0.54% when stretched, so d ln m/d ln V is 0.55.", "A slope of under 1 eV in the volume is within the method's error, so even its sign is unsure.", "Spin–orbit coupling closes the gap in r²SCAN, so these values, which leave it out, may be far off.", "The remaining notes are on the crystal's structure and ground state.", "The magnetic order is undecided, since the lowest states are too close to rank with confidence."]}, "run_times": {"this_property": ["r²SCAN relaxation in a fixed cell, 9 runs (27 atoms, 315 k-points, spin-polarised): from 3.0 min (1 step) to 9.8 min (6 steps) on 16 vCPUs, summing to 51 min.", "r²SCAN single point with band energies, 3 runs (27 atoms, 315 k-points, bands at 415 k-points, spin-polarised): 5.2 to 6.0 min each on 16 vCPUs (AMD EPYC), summing to 17 min.", "Together these used 18 vCPU-hours."]}}